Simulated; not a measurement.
{"formula": "Sr2NBr", "space_group": "R-3m", "property": "orbital make-up of the electronic states", "method": {"name": "r²SCAN, with Löwdin's projections of the states", "program": "our DFT code", "known_error": "In our tests on 61 crystals, our DFT code and VASP agreed within 0.05 eV on a centre and 1 point on a share nine times in ten, but another choice of orbitals often changes a share by 10 to 60% of itself, and typically moves a centre by 0.1 eV, or by 0.3 for an early metal's d and 0.7 for a metal's p."}, "notes": ["Our DFT code projects the states on free atoms' orbitals, made orthogonal by Löwdin's method, and our own script averages over energy, so counts and shares are approximate.", "A shell's centre is the mean energy of the middle 80% of its filled states, over all its element's atoms, and its marks are the means around their 10% and 90% points. Its count includes its share of the bonds, so a formally empty shell has one too.", "What a shell has below the lowest energy that is counted, as in the 2s bands of N, O and F, is left out, so its count can be short.", "Energies are from the valence-band top, and states are counted down to −12 eV. A shell may have gaps between its marks, so its centre is a mean and needn't be a level. Weight in a distant band can pull a mark far out, and the centre too.", "The shares of the highest filled and the lowest empty state are means over any states that are degenerate with them. Those within 0.3 eV can differ, since a flatter band nearby can outweigh that state.", "The rest of the states lies in shells that aren't named, such as most elements' outer s, or in no orbital, as between the atoms. Most metals' empty p shells aren't projected on, so their neighbours' counts and shares take in part of that weight.", "The empty d shell of Sr is projected on for the shares, and not for the counts.", "The d shell of Sr is wide enough to take in part of the neighbours' states, so its weight in the filled states can be too high.", "These states are calculated without spin–orbit coupling, which would split Br 4p.", "The remaining notes are on the crystal's structure and ground state.", "The gap in r²SCAN is typically 20 to 30% too narrow, by our tests."], "structure": {"cell": {"a": 3.932, "c": 21.985}, "sites": [["Sr", "6c", 0, 0, 0.2728], ["N", "3a", 0, 0, 0], ["Br", "3b", 0, 0, 0.5]], "relaxed_in": "r²SCAN", "starting_structure": "a measured one from the Crystallography Open Database"}, "values": {"filled_shells": {"N 2p": {"electrons_per_atom": 4.9, "centre_eV": -0.31, "lower_mark_eV": -0.8, "upper_mark_eV": 0.0}, "Br 4p": {"electrons_per_atom": 5.7, "centre_eV": -4.17, "lower_mark_eV": -4.8, "upper_mark_eV": -3.3}}, "shares_within_0.3_eV_of_the_valence_band_top_percent": {"N 2p": 75, "Sr 4d": 20, "Br 4p": 1, "the rest": 4}, "shares_within_0.3_eV_of_the_conduction_band_bottom_percent": {"Sr 4d": 91, "N 2p": 1, "Br 4p": 1, "the rest": 7}, "shares_of_the_highest_filled_state_percent": {"N 2p": 82, "Sr 4d": 11, "the rest": 6}, "shares_of_the_lowest_empty_state_percent": {"Sr 4d": 95, "the rest": 5}}, "ground_state": {"method": "r²SCAN", "program": "our DFT code", "energy_above_hull_meV_per_atom": 0, "magnetic_order": "none"}, "run_times": {"this_property": ["Our DFT code, r²SCAN single point with density of states, 2 runs (4 atoms, 8×8×8 k-mesh, 17×17×17 k-mesh for the density of states): 8 to 9 s each on 16 vCPUs (AMD EPYC).", "Of these, the runs added for the analysis of the shells (methods run: r²SCAN) used 2.4 vCPU-minutes.", "Of these, the runs added for the analysis of the band edges (methods run: r²SCAN) used 2.1 vCPU-minutes.", "A calculation may also rest on runs that weren't added for it."]}}